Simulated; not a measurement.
{"formula": "ZnTe", "space_group": "P6_3mc", "property": "point defect", "of": {"defect": "In on Zn's site"}, "method": {"name": "HSE06 supercell at one k-point, with the atoms held where r²SCAN+rVV10 left them after a search in PBEsol, and corrected for its size", "program": "VASP 6.6.1, with our DFT code for the band gap and the permittivities, and pydefect 0.10.1 for the correction", "known_error": "Twenty donors' levels were 0.13 eV from measured ones on average, but the eight deeper than 0.1 eV were 0.3 off and the worst 1.2."}, "notes": ["Charges from +1 to −1 were calculated, in a supercell of 48 atoms whose images lie 11.1 Å apart. There, at one mean-value k-point, away from Γ, VASP relaxed twelve defect structures with PBEsol, and then, with r²SCAN+rVV10, the best at each charge that the defect held. A relaxation stops, often at its first step in the second functional, once it is predicted to gain under 4 meV more in the first or 8 meV in the second, and that gain is counted. One that runs out of steps may have up to 50 meV left. The size correction (after Kumagai and Oba) uses a static permittivity of 9.8 to 10.3 by axis.", "The remaining notes are on the crystal's structure and ground state.", "A real form can lie above another if it is made at high pressure or temperature. DFT can also misrank two forms, as r²SCAN puts rutile above anatase, and hcp Co above bcc.", "The gap in r²SCAN+rVV10 is typically 20 to 30% too narrow, by our tests.", "With spin–orbit coupling a gap in r²SCAN+rVV10 is usually too narrow, so it needn't be nearer the real one than the gap without."], "caution": "Some of these results are doubtful; see the notes after them.", "values": {"host_band_gap_eV": 2.34, "stable_charges": [1, -1], "transition_levels": [{"charges": "+1/-1", "above_valence_band_eV": 1.81, "below_conduction_band_eV": 0.53}]}, "structure": {"cell": {"a": 4.288, "c": 7.065}, "sites": [["Zn", "2b", "1/3", "2/3", 0], ["Te", "2b", "1/3", "2/3", 0.3732]], "relaxed_in": "r²SCAN+rVV10", "starting_structure": "a measured one from the Crystallography Open Database"}, "ground_state": {"method": "r²SCAN+rVV10", "program": "our DFT code", "energy_above_hull_meV_per_atom": 6, "magnetic_order": "none"}, "notes_on_the_results": {"notes": ["VASP then ran HSE06 on four of the defect's structures and on the perfect cell, with the atoms held. Those are the states that were stable in r²SCAN or might become so, and the hybrid hasn't tested any other charge. The valence-band top is the perfect cell's highest level, moved by r²SCAN's step from its k-point to the true top, and the gap of 2.3 eV is HSE06's by our DFT code. These values leave out spin–orbit coupling, which narrows the ground state's gap by 0.28 eV.", "As the Fermi level rises through the gap, the defect's charge goes from +1 to −1. (+1/−1) lies 1.81 eV above the valence-band top and 0.53 eV below the conduction-band bottom. It takes more than one electron at once (negative U), and there the charge 0 lies 0.19 eV higher.", "Counting from the valence-band top, the study from r²SCAN+rVV10's energies, in the same gap, has (+1/−1) at 1.69 eV.", "At a charge of +1, it has 4 Te at 2.77 Å, where Zn had 4 Te at 2.63 Å. At a charge of −1, it has 6 Te at 2.90 to 3.53 Å and 3 Zn at 3.03 to 3.53 Å, where Zn had 4 Te at 2.63 Å (of which 1 Te is now 4.30 Å away), and lies 2.0 Å off the site.", "At a charge of −1 it has moved so far that it is really an interstitial beside a vacancy. Only the nearest neighbours are listed, so longer bonds may be left out.", "The remaining notes are on the crystal's structure and ground state.", "The crystal lies 6 meV per atom above another structure of this formula, a measured one (COD 1540181) in space group F-43m."]}, "run_times": {"this_property": ["Our DFT code, r²SCAN single point, 2 runs (4 atoms): 5 s (108 k-points) and 8 s (486 k-points) on 4 vCPUs (AMD EPYC).", "Our DFT code, r²SCAN single point with band energies, 3 runs (4 atoms): from 5 s (108 k-points, bands at 3 k-points) to 9 s (108 k-points, bands at 64 k-points) on 4 vCPUs (AMD EPYC), summing to 21 s.", "Our DFT code, HSE06 single point with band energies (4 atoms, 108 k-points, bands at 2 k-points): 36 s on 16 vCPUs (AMD EPYC).", "Our DFT code, r²SCAN DFPT Γ-point phonons, permittivity and Born charges with their ground state (4 atoms, 196 k-points, 600-point k-mesh for the density and further k-points of its own for the field's response): 79 s on 4 vCPUs (AMD EPYC).", "pydefect, finite-size charge corrections, 18 runs: 2 to 4 s each on 4 vCPUs (AMD EPYC), summing to 47 s.", "Its runs, timed or not, include those on the perfect crystal, and the semilocal search for the defect's structures."]}}